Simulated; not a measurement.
{"formula": "BiGaV2O8", "space_group": "P-3m1", "property": "refractive index and optical absorption", "method": {"name": "r²SCAN with spin–orbit coupling, by independent particles, with the shift that would give HSE06's gap without the coupling, and without excitons, local fields or phonons", "program": "dft", "known_error": "In our tests it missed 15 measured gaps of compounds of Tl, Pb or Bi by 0.4 eV on average, mostly too low, and eight refractive indices were 4% too high."}, "notes": ["Each transition is smeared by 0.1 eV, which limits how well an onset is placed.", "The onsets share the error of HSE06's gap. In our tests on 25 oxides of early transition metals to which it gave 2 to 4 eV, HSE06 missed the measured gap, mostly an edge of absorption, by 0.4 eV on average, and was usually too wide.", "The remaining notes are on the crystal's structure and ground state.", "With spin–orbit coupling a gap in r²SCAN is usually too narrow, so it needn't be nearer the real one than the gap without."], "structure": {"cell": {"a": 5.525, "c": 6.265}, "sites": [["Bi", "1a", 0, 0, 0], ["Ga", "1b", 0, 0, 0.5], ["V", "2d", "1/3", "2/3", 0.2249], ["O", "2d", "1/3", "2/3", 0.9656], ["O", "6i", 0.1581, 0.8419, 0.3005]], "relaxed_in": "r²SCAN", "starting_structure": "a calculated one from the Alexandria database"}, "values": {"refractive_index_at_long_wavelengths": 2.15, "electronic_permittivity": 4.62, "refractive_index_at_589_nm": 2.23, "refractive_index_at_589_nm_by_polarisation": {"across c": 2.21, "along c": 2.28}, "birefringence_at_long_wavelengths": 0.085, "birefringence_at_589_nm": 0.068, "abbe_number": 18, "onset_of_direct_absorption_at_1_per_μm_eV": 3.58, "onset_above_band_gap_eV": 0.16, "onset_of_direct_absorption_at_10_per_μm_eV": 3.9, "direct_absorption_at_589_nm_per_μm": 0, "efficiency_of_an_ideal_solar_cell_0.5_μm_thick_by_direct_absorption_percent": 0.9}, "ground_state": {"method": "r²SCAN", "program": "dft", "energy_above_hull_meV_per_atom": 78, "magnetic_order": "none"}, "notes_on_the_results": {"notes": ["Every transition is moved up by 0.93 eV, which without the coupling would make the least direct gap 4.14 eV, as in HSE06. The coupling narrows r²SCAN's least direct gap by 0.56 eV, to 2.65 eV, which the shift makes 3.58 eV. It narrows r²SCAN's band gap by 0.55 eV, and the same change turns the 3.97 eV in HSE06 into 3.42 eV.", "The polarisations' onsets lie close together: their spread, from where one reaches 1 per μm to where all do, is 0.05 eV.", "Up to 11 eV, the mean ε₂, smoothed by 0.1 eV, has peaks of 7.7 at 7.4 eV and 6.2 at 8.9 eV.", "Without the coupling, by the same functional and shift, absorption would reach 1 per μm at 4.14 eV, which is 0.17 eV above its band gap of 3.97 eV; the spread between polarisations would be 0.24 eV; the index at 589 nm would be 2.20; the Abbe number would be 20.8; a film's efficiency would be 0.0%.", "The remaining notes are on the crystal's structure and ground state.", "Without spin–orbit coupling, a wide gap in r²SCAN of an oxide of Bi is typically within about 10% of the measured edge of absorption."]}, "run_times": {"this_property": ["r²SCAN single point (12 atoms, 4×4×4 k-mesh): 7 s on 4 vCPUs (AMD EPYC).", "HSE06 single point with band energies (12 atoms, 36 k-points, bands at 3 k-points): 13 s on 16 vCPUs (AMD EPYC).", "r²SCAN+SOC single point with band energies (12 atoms, 4×4×4 k-mesh, with a search for the band edges over many further k-points): 7 s on 16 vCPUs (AMD EPYC).", "r²SCAN+SOC single point with independent-particle optics (12 atoms, 144 k-points, 9,216-point k-mesh for the optics, 196 bands): 9.2 min on 16 vCPUs (AMD EPYC).", "r²SCAN single point with independent-particle optics (12 atoms, 144 k-points, 9,216-point k-mesh for the optics, 98 bands): 73 s on 16 vCPUs (AMD EPYC).", "r²SCAN single point with independent-particle optics (12 atoms, 5×5×5 k-mesh, 98 bands, k·p interpolation between the k-points): 39 s on 4 vCPUs (AMD EPYC).", "Together these used 2.9 vCPU-hours."]}}